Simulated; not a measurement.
{"formula": "LiTlNpS3", "space_group": "Cmcm", "property": "orbital make-up of the electronic states", "method": {"name": "r²SCAN, with Löwdin's projections of the states", "program": "our DFT code", "known_error": "In our tests on 61 crystals, our DFT code and VASP agreed within 0.05 eV on a centre and 1 point on a share nine times in ten, but another choice of orbitals often changes a share by 10 to 60% of itself, and typically moves a centre by 0.1 eV, or by 0.3 for an early metal's d and 0.7 for a metal's p."}, "notes": ["Our DFT code projects the states on free atoms' orbitals, made orthogonal by Löwdin's method, and our own script averages over energy, so counts and shares are approximate.", "A shell's centre is the mean energy of the middle 80% of its filled states, over all its element's atoms, and its marks are the means around their 10% and 90% points. Its count includes its share of the bonds, so a formally empty shell has one too.", "Energies are from the valence-band top, and states are counted down to −12 eV, or −17 for Tl 6s, Tl 6p, Np 6d and S 3p. A shell may have gaps between its marks, so its centre is a mean and needn't be a level. Weight in a distant band can pull a mark far out, and the centre too.", "In reality the 5f states of Np are much changed by spin–orbit coupling and by correlation, which are left out, so their figures are only a rough guide.", "The shares of the highest filled and the lowest empty state are means over any states that are degenerate with them. Those within 0.3 eV can differ, since a flatter band nearby can outweigh that state.", "The rest of the states lies in shells that aren't named, such as most elements' outer s, or in no orbital, as between the atoms. Most metals' empty p shells aren't projected on, so their neighbours' counts and shares take in part of that weight.", "The d shell of Np is wide enough to take in part of the neighbours' states, so its weight in the filled states can be too high.", "These states are calculated without spin–orbit coupling, which would split Tl 6p.", "The remaining notes are on the crystal's structure and ground state.", "A partly filled 5f shell has several states in r²SCAN, and a calculation can end in one that is up to 0.1 eV per atom above the lowest, with another gap and another ranking of the magnetic orders.", "The ground state's moments on neptunium are the spins alone, without the orbital moments that spin–orbit coupling brings. The real moments on neptunium, and their order, may be quite different, or they may vanish.", "r²SCAN puts the filled 5f levels of neptunium too high and the empty ones too low, so the real gap may be much wider than r²SCAN's.", "The ground state's two gaps alone don't show whether spin–orbit coupling has inverted the bands.", "r²SCAN can choose the wrong magnetic order, or give one to a crystal that really has none."], "structure": {"cell": {"a": 4.066, "b": 13.669, "c": 10.596}, "sites": [["Li", "4c", 0, 0.451, 0.25], ["Tl", "4c", 0, 0.7278, 0.25], ["Np", "4a", 0, 0, 0], ["S", "4c", 0, 0.05, 0.25], ["S", "8f", 0, 0.3754, 0.047]], "relaxed_in": "r²SCAN", "starting_structure": "a calculated one from the Open Quantum Materials Database"}, "values": {"filled_shells": {"Tl 6s": {"electrons_per_atom": 1.9, "centre_eV": -4.27, "lower_mark_eV": -5.4, "upper_mark_eV": -1.4}, "Tl 6p": {"electrons_per_atom": 0.8, "centre_eV": null, "lower_mark_eV": null, "upper_mark_eV": -1.5}, "Np 6d": {"electrons_per_atom": 2.3, "centre_eV": null, "lower_mark_eV": null, "upper_mark_eV": -1.7}, "Np 5f": {"electrons_per_atom": 3.9, "centre_eV": -0.91, "lower_mark_eV": -2.1, "upper_mark_eV": -0.3}, "S 3p": {"electrons_per_atom": 4.6, "centre_eV": -2.15, "lower_mark_eV": -3.5, "upper_mark_eV": -1.1}}, "shares_within_0.3_eV_of_the_valence_band_top_percent": {"Np 5f": 64, "S 3p": 30, "Tl 6p": 1, "Np 6d": 1, "Tl 6s": 1, "the rest": 2}, "shares_within_0.3_eV_of_the_conduction_band_bottom_percent": {"Np 5f": 89, "S 3p": 5, "Np 6d": 3, "Tl 6p": 1, "the rest": 2}, "shares_of_the_highest_filled_state_percent": {"Np 5f": 55, "S 3p": 39, "Tl 6s": 2, "Tl 6p": 2, "the rest": 2}, "shares_of_the_lowest_empty_state_percent": {"Np 5f": 93, "Tl 6p": 2, "S 3p": 2, "the rest": 3}}, "ground_state": {"method": "r²SCAN", "program": "our DFT code", "energy_above_hull_meV_per_atom": 3, "magnetic_order": "antiferromagnetic"}, "notes_on_the_results": {"notes": ["Part of Tl 6p lies far down, among the s bands, which pull its lower mark down to −11.9 eV, and can pull its centre too, which comes out at −3.90 eV, so neither is given as a value.", "Part of Np 6d lies far down, among the s bands, which pull its lower mark down to −12.0 eV, and can pull its centre too, which comes out at −4.25 eV, so neither is given as a value."]}, "run_times": {"this_property": ["Our DFT code, r²SCAN single point with density of states (24 atoms, 63 k-points, 336-point k-mesh for the density of states, spin-polarised): 2.4 min on 16 vCPUs (AMD EPYC)."]}}